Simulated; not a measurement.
{"formula": "InSb2Se", "space_group": "P2_1/m", "property": "band gap", "method": {"name": "HSE06, without phonons or spin–orbit coupling, but for the values that name the coupling", "program": "dft", "known_error": "In our tests HSE06 closed several narrow gaps, of up to 0.3 eV, and an optical one of 0.75 eV. A zero can also be false where the real crystal has a lower symmetry."}, "notes": ["The calculation keeps the crystal's symmetry, so it could miss a gap that needs orbitals or charges to order, or atoms to pair."], "structure": {"cell": {"a": 6.293, "b": 4.081, "c": 9.205, "beta": 104.88}, "sites": [["In", "2e", 0.1354, 0.25, 0.3777], ["Sb", "2e", 0.4638, 0.25, 0.8871], ["Sb", "2e", 0.9169, 0.25, 0.8773], ["Se", "2e", 0.7203, 0.25, 0.4277]], "relaxed_in": "r²SCAN+rVV10", "starting_structure": "a calculated one from the Alexandria database"}, "values": {"band_gap_eV": 0.0, "band_gap_with_spin_orbit_eV": 0.0}, "ground_state": {"method": "r²SCAN+rVV10", "program": "dft", "energy_above_hull_meV_per_atom": 71, "band_gap_eV": 0.0, "band_gap_with_spin_orbit_eV": 0.0, "magnetic_order": "none"}, "notes_on_the_results": {"notes": ["When HSE06 is made self-consistent with spin–orbit coupling, there is still no gap."]}, "run_times": {"this_property": ["HSE06 single point with band energies (8 atoms, 72 k-points, bands at 8 k-points): 29 s on 16 vCPUs (AMD EPYC).", "r²SCAN+SOC single point with band energies (8 atoms, 120 k-points, with a search for the band edges over many further k-points): 16 s on 16 vCPUs (AMD EPYC).", "HSE06+SOC single point with band energies (8 atoms, 72 k-points, bands at 3 k-points): 1.8 min on 32 vCPUs (AMD EPYC).", "r²SCAN single point (8 atoms, 36 k-points): 8 s on 4 vCPUs (AMD EPYC).", "r²SCAN single point (8 atoms, 392 k-points): 14 s on 16 vCPUs (AMD EPYC).", "r²SCAN single point with band energies (8 atoms, 210 k-points, bands at 272 k-points): 14 s on 16 vCPUs (Intel Xeon).", "Together these used 78 vCPU-minutes."]}}